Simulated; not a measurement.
{"formula": "Ba3FeUSe6", "space_group": "R-3c", "property": "band gap", "method": {"name": "HSE06, without phonons or spin–orbit coupling", "program": "dft", "known_error": "We have no test on such magnets, and in our tests on four magnetic dioxides of actinides HSE06 missed the measured gap by 0.3 eV on average."}, "notes": ["Whether the gap is direct is judged in the zone of the magnetic cell, which is twice as large as the crystal's primitive cell and folds its bands.", "HSE06 can open a false gap in a magnetic chalcogenide, pnictide or intermetallic compound of V, Cr, Fe, Co or Ni that is really a metal, or make a real gap far too wide: in one of our tests three times the measured one.", "Spin–orbit coupling, which is left out, splits a partly filled f shell, and may change this gap markedly.", "The remaining notes are on the crystal's structure and ground state.", "A partly filled 5f shell has several states in r²SCAN, and a calculation can end in one that is up to 0.1 eV per atom above the lowest, with another gap and another ranking of the magnetic orders.", "The ground state's moments on uranium are the spins alone, without the orbital moments that spin–orbit coupling brings. The real moments on uranium, and their order, may be quite different, or they may vanish.", "r²SCAN puts the filled 5f levels of uranium too high and the empty ones too low, so the real gap may be much wider than r²SCAN's.", "r²SCAN+rVV10 can choose the wrong magnetic order, or give one to a crystal that really has none."], "caution": "The crystal's structure or ground state is in some doubt; see the notes after the results.", "values": {"band_gap_eV": 1.9, "gap_type": "direct", "least_direct_gap_eV": 1.9, "band_gap_with_spin_orbit_eV": null}, "structure": {"cell": {"a": 12.524, "c": 13.899}, "sites": [["Ba", "18e", 0.3818, 0, 0.25], ["Fe", "6b", 0, 0, 0], ["U", "6a", 0, 0, 0.25], ["Se", "36f", 0.028, 0.1825, 0.3851]], "relaxed_in": "r²SCAN+rVV10", "starting_structure": "a calculated one from the Materials Project"}, "ground_state": {"method": "r²SCAN+rVV10", "program": "dft", "energy_above_hull_meV_per_atom": 0, "band_gap_eV": 0.63, "band_gap_with_spin_orbit_eV": 0.54, "magnetic_order": "antiferromagnetic"}, "notes_on_the_results": {"notes": ["HSE06 with spin–orbit coupling isn't set up here for magnets. The change that the coupling makes in r²SCAN+rVV10 would leave a gap of 1.81 eV, but what it does to this partly filled shell there needn't hold in HSE06.", "The remaining notes are on the crystal's structure and ground state.", "In its magnetic order, a distortion shifts atoms by up to 0.03 Å, which is averaged out in the structure that is given.", "The ground state's band edges weren't searched for again with spin–orbit coupling, so its gap with that may be too wide."]}, "run_times": {"this_property": ["HSE06 single point with band energies (44 atoms, 4 k-points, bands at 2 k-points, spin-polarised): 59 min on 32 vCPUs (AMD EPYC).", "PBEsol+U single point (44 atoms, 4 k-points, spin-polarised): 9.0 min on 16 vCPUs (AMD EPYC).", "PBEsol+U search for the lowest filling of the orbitals, with its SCF unconverged (44 atoms, 4 k-points, spin-polarised, light settings): 15 min on 4 vCPUs (AMD EPYC).", "HSE06 single point with band energies, with its SCF unconverged, 2 runs (44 atoms, 4 k-points, bands at 2 k-points, spin-polarised): 24 to 32 min each on 32 vCPUs (AMD EPYC).", "Together these used 64 vCPU-hours."]}}